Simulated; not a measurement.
{"formula": "KScCl2F2", "space_group": "P4/mmm", "property": "spin–orbit splittings at the band edges", "method": {"name": "r²SCAN with spin–orbit coupling", "program": "dft", "known_error": "In our tests on 11 semiconductors with no atom heavier than tellurium, r²SCAN's split-off energies were typically 5% under the measured ones (in Carrier and Wei, arXiv:cond-mat/0403409), while its gaps are usually too narrow, and its spin splittings have had only one test against measurement (Sakano et al., arXiv:1205.3005)."}, "notes": ["The bands, and so the gap, were made self-consistent with spin–orbit coupling, with no atom moved.", "The crystal has an inversion, which with time reversal keeps every level twofold, so no band's spins are split.", "The remaining notes are on the crystal's structure and ground state.", "The gap of a halide in r²SCAN is typically 25 to 35% too narrow, by our tests."], "values": {"r²SCAN_gap_without_the_coupling_eV": 4.82, "r²SCAN_gap_with_the_coupling_eV": 4.81, "valence_top_at": "R", "conduction_bottom_at": "Z", "valence_spin_splitting_meV": 0, "valence_spin_splitting_coefficient_α_eV_Å": 0, "conduction_spin_splitting_meV": 0, "conduction_spin_splitting_coefficient_α_eV_Å": 0}, "structure": {"cell": {"a": 4.02, "c": 8.36}, "sites": [["K", "1a", 0, 0, 0], ["Sc", "1d", 0.5, 0.5, 0.5], ["Cl", "2h", 0.5, 0.5, 0.2011], ["F", "2e", 0, 0.5, 0.5]], "relaxed_in": "r²SCAN", "starting_structure": "a calculated one, made by putting other elements into a structure from the Materials Project or the Crystallography Open Database and relaxing it with the learned potential PET-OMat"}, "ground_state": {"method": "r²SCAN", "program": "dft", "energy_above_hull_meV_per_atom": 5, "magnetic_order": "none"}, "notes_on_the_results": {"notes": ["Without the coupling, the conduction edge at Γ has three levels within 91 meV. With it, the second pair of levels there lies 83 meV higher than the first, and the third 103 meV higher. The closest fit to one threefold level has a split-off energy of 27 meV. That doesn't count as a value, since unrelated levels can fit so small an energy by chance.", "Without the coupling, the valence edge isn't a threefold level that lies clear of the other bands, so it gets no split-off energy."]}, "run_times": {"this_property": ["r²SCAN+SOC single point with band energies (6 atoms, 64 k-points, with a search for the band edges over many further k-points): 4 s on 16 vCPUs (AMD EPYC)."]}}